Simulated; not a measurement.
{"formula": "Mg2Sn", "space_group": "Fm-3m", "property": "the elastic constants, and the bulk, shear and Young's moduli", "method": {"name": "small strains, starting from the crystal as relaxed in OFR2", "program": "VASP 6.6.1", "run_in": "OFR2", "as_run": ["VASP strained the relaxed crystal, in OFR2."], "in_general": "The cell is strained slightly along each independent direction, its atoms are relaxed, and the elastic constants are read from the stresses, in the ground state's own method and magnetic order. The moduli are Hill's means for a dense polycrystal at 0 K. They say how a perfect crystal gives at first, and nothing of when it yields or breaks. Our DFT code, VASP or ABINIT gives the forces and stresses, and our own scripts fit the constants to them. Outside our DFT code they also relax the atoms, and they correct VASP's stress for its cutoff."}, "notes": ["VASP strained the relaxed crystal, in OFR2."], "structure": {"cell": {"a": 6.699}, "sites": [["Mg", "8c", 0.25, 0.25, 0.25], ["Sn", "4a", 0, 0, 0]], "relaxed_in": "OFR2", "starting_structure": "a measured one from the Crystallography Open Database"}, "values": {"bulk_modulus_in_GPa": 54, "shear_modulus_in_GPa": 36, "Young's_modulus_in_GPa": 87}, "notes_on_the_results": {"notes": ["Elastic constants in GPa (atoms relaxed under strains of about 1%): C₁₁ = 94.4, C₁₂ = 33.6, C₄₄ = 39.5.", "A polycrystal, by Hill's mean: bulk modulus 53.9 GPa, shear modulus 35.5 GPa, Young's modulus 87.4 GPa, Poisson's ratio 0.23."]}, "run_times": {"this_calculation": ["The learned potential PET-OMat, finite-difference Hessian to precondition DFT's relaxation, 2 runs (3 atoms): 10 s each on 4 vCPUs (Intel Xeon).", "VASP, OFR2 relaxation in a fixed cell for the elastic constants, 2 runs (3 atoms, 16×16×16 k-mesh, 2 steps): 13 min each on 32 vCPUs (AMD EPYC).", "Together these used 14 vCPU-hours."]}}